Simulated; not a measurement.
{"formula": "LiZr2(AsO4)3", "space_group": "R-3c", "property": "surface energy and band edges", "of": {"face": "(1 0 -1 4)", "termination": "O, with ZrO at 0.34 Å beneath it as cut"}, "method": {"name": "r²SCAN on a slab, with HSE06 for the band edges that are marked so", "program": "dft", "known_error": "In our tests on ten faces, ionisation energies were on average 0.4 eV off in HSE06 and 0.8 in r²SCAN, and up to 1.1 and 1.7 too low (MgO), and seven faces' affinities 0.3 and 0.4 eV off on average, and up to 0.9 and 1.2; the surface energy is untested."}, "notes": ["The band edges are the crystal's own, and leave out the face's states in the gap.", "The cut isn't flat, but goes round some atoms.", "The cut breaks 6.7 Zr–O (2.12 Å) and 3.4 Li–O (2.33 Å) bonds per nm², for the two new faces together.", "The slab is bare and stoichiometric. A learned potential (PET-OMat) chose its cut and starting positions, from which r²SCAN relaxed it, with its middle held. A reconstruction may have been missed.", "The remaining notes are on the crystal's structure and ground state.", "A real form can lie above another if it is made at high pressure or temperature. DFT can also misrank two forms, as r²SCAN puts rutile above anatase, and hcp Co above bcc.", "The gap in r²SCAN is typically 20 to 30% too narrow, by our tests."], "caution": "The crystal's structure or ground state is in some doubt; see the notes after the results.", "values": {"surface_energy_J_per_m2": 0.78, "ionisation_energy_eV": 7.2, "electron_affinity_eV": 2.57, "ionisation_energy_hse06_eV": 8.04, "electron_affinity_hse06_eV": 2.16, "gap_at_face_eV": 4.29, "filled_surface_states_above_valence_top_eV": 0.13, "empty_surface_states_below_conduction_bottom_eV": 0.21, "tensile_surface_stress_averaged_over_directions_N_per_m": -0.3, "outer_atoms_move_out_from_slab_middle_A": {"O": -0.14}}, "structure": {"cell": {"a": 9.205, "c": 22.167}, "sites": [["Li", "6b", 0, 0, 0], ["Zr", "12c", 0, 0, 0.1404], ["As", "18e", 0.2947, 0, 0.25], ["O", "36f", 0.0038, 0.1902, 0.3113], ["O", "36f", 0.0186, 0.1809, 0.9229]], "relaxed_in": "r²SCAN", "starting_structure": "a calculated one from the Materials Project", "slab": {"atoms": 180, "thickness_A": 22.8, "surface_cell": {"a": 9.21, "b": 12.95, "gamma": 90.0}}}, "ground_state": {"method": "r²SCAN", "program": "dft", "energy_above_hull_meV_per_atom": 16, "magnetic_order": "none"}, "notes_on_the_results": {"notes": ["The remaining notes are on the crystal's structure and ground state.", "The crystal lies 16 meV per atom above another structure of this formula, one from the Materials Project in space group P2_1/c."]}, "run_times": {"this_property": ["The learned potential PET-OMat, first guess at the structure, which DFT may not use (36 atoms): 13 s on 4 vCPUs (Intel Xeon).", "The learned potential PET-OMat, screening and relaxations of candidate slabs, 6 runs: from 10 s (at most 128 atoms) to 14 min (at most 200 atoms, 6 faces) on 16 vCPUs, summing to 40 min.", "r²SCAN relaxation in a fixed cell, 5 runs (4 k-points, cell with vacuum): from 30 s (72 atoms, 7 steps) to 5.6 min (180 atoms, 11 steps) on 16 vCPUs, summing to 11 min.", "r²SCAN single point, 12 runs: from 11 s (72 atoms, 4 k-points, cell with vacuum) to 2.5 min (216 atoms, 4 k-points, cell with vacuum) on 16 vCPUs, summing to 12 min.", "r²SCAN single point, 3 runs (36 atoms, 36 k-points): 27 to 41 s each on 4 vCPUs (AMD EPYC), summing to 95 s.", "r²SCAN single point with band energies, 2 runs (bands at 12 k-points, cell with vacuum): 2.0 min (108 atoms, 9 k-points) and 3.0 min (180 atoms, 6 k-points) on 16 vCPUs (AMD EPYC).", "r²SCAN single point with band energies, 2 runs (36 atoms, bands at 1 k-point): 14 s (2×2×2 k-mesh) and 14 s (16 k-points) on 4 vCPUs (AMD EPYC).", "HSE06 single point, 3 runs: from 15 s (36 atoms, 2×2×2 k-mesh) to 2.0 min (108 atoms, 2 k-points, cell with vacuum) on 16 vCPUs (AMD EPYC), summing to 3.9 min.", "Together these used 19 vCPU-hours.", "These runs were for 4 cuts of its faces together."]}}